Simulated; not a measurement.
{"material": "amorphous SiO₂/largely crystalline HfO₂ with an oxide layer of 50% In and 50% Nb, at 10.9×10¹⁴ cations/cm²", "family": "thinner and thicker dipole layers between amorphous silica and largely crystalline hafnia", "design": {"dopant": "Nb", "codopant": "In", "share": 50, "cations": 12}, "added_cations_1e14_per_cm2": {"In": 5.44, "Nb": 5.44}, "method": "Learned potentials made this structure. NEP89 quenched the two films, and PET-MAD relaxed them, and then, with every mass set to 25 u, melted the middle of the stack at 5000 K, held it at 3200 K for 4.5 ps, cooled it to 1400 K in 9 ps and then to 100 K, and relaxed it. r²SCAN at 500 eV (PAW, Γ point, dipole correction) then relaxed it for up to 12 steps, towards 0.12 eV/Å. Atoms tagged 0 stayed where the potentials put them, and those tagged 2 moved as one body. The undoped stacks' and crystalline oxides' values were calculated beforehand in the DFT code, with the same PAW files. A threshold shift is the vacuum step of a blank, which is the same stack with a layer of HfO₂, less this stack's. The blank's layer has as many cations as this one. What HSE06 adds to the blank is taken from a blank with eight. No cell was tested for whether bonds still join the silica to the hafnia.", "check_against_measurements": "At this dose the method failed its check. With La, Al and Y, mean shifts from the blank were 0.37 V off, where predicting no shift gives 0.29, though the three came out in the measured order. From the stack with no layer, which wasn't the check's zero, they were 0.20 V off. The measured values were interpolated or scaled from other doses, and the other elements and quantities are unchecked at this one. No measured shift was compared for In. No measured shift was compared for Nb.", "limits": "There is no silicon channel, gate metal or fixed charge, and the layer was put at the interface by hand. The potentials have no explicit long-range electrostatics. PET-MAD's energies favour large dipoles more than r²SCAN's do, so it probably exaggerates differences between layers. The slab's free faces can set its gap. The melt's height is fixed by an assumed volume for each oxide, which the added thickness mostly repeats.", "note": "This is one small glass. Its step scatters from glass to glass by 0.6 to 1.2 V, depending on the layer, so only the mean of many is a prediction. A state's shares are as the DFT code divides it among the atoms, and another division would give other shares.", "zero_of_the_shifts": "The blank only adds HfO₂ to HfO₂, which should shift nothing, yet its vacuum step lies 0.41 ± 0.05 V from that of the stack with no layer, for an unknown cause. So the zero of these shifts is unsure by about that much, and those from the blank were mostly more negative than the measured ones. This layer's mean shift is negative from the blank and positive from the stack with no layer, so the calculation doesn't show which way it moves a threshold.", "threshold_shift_of_all_cells_V": {"mean": -0.185, "standard_error": 0.071, "cells": 127, "mean_from_the_stack_with_no_layer": 0.226}, "r2SCAN": {"vacuum_step_hafnia_less_silica_eV": -2.42, "slab_gap_eV": 3.135, "highest_filled_state_shares": {"O": 0.96, "Si": 0.03, "Hf": 0.0, "In": 0.01, "Nb": 0.0}, "lowest_empty_state_shares": {"O": 0.42, "Si": 0.02, "Hf": 0.02, "In": 0.18, "Nb": 0.36}, "threshold_shift_V": 0.565, "largest_force_left_eV_per_angstrom": 0.091, "dopants": {"In": {"effective_coordination_number": 4.37, "oxygen_bond_angstrom": 2.11, "share_of_its_oxygens_on_Si": 0.64, "share_of_its_oxygens_on_Hf": 0.27}, "Nb": {"effective_coordination_number": 5.12, "oxygen_bond_angstrom": 1.946, "share_of_its_oxygens_on_Si": 0.21, "share_of_its_oxygens_on_Hf": 0.61}}, "Si_O_Si_bridges": 39, "oxygens_on_one_Si": 18, "O_O_bonds": 0}, "structure_from_the_learned_potentials": {"cell_angstrom": [10.5, 10.5, 31.0], "elements": "O O Si O O Si O Si Si O O O Si O O O O O O O O O O Si O O O O O Si Si O Si Si O O O O Si O O O O Si Si O Si Si Si O O Si Si O Si O O O Si O O O Si O Si O O Si O O O Si O O Hf O O O Hf O Hf O O O O O O Hf O O Hf O O O O O Hf O Hf O Hf O Hf O Hf Hf O Hf Hf Hf O Hf O O Hf O O Hf O Hf O Hf O O O O O O O O Hf Hf O Hf O O O O Hf O Hf O O O O In O Nb O Nb O In Nb O In O O O Nb O Nb In O O In O O O O O O In Nb O O O O O O O", "tags": "101110010000011110111100011001100101111000100010100000101101001000011010121221211211122112111121122211222212222121212122112212211112111222211212111111111111111111111111111111111111", "positions_angstrom": [[7.002, 7.114, 13.535], [4.267, 9.809, 8.875], [10.011, 0.802, 15.514], [8.766, 5.107, 13.233], [0.046, 3.203, 13.617], [1.011, 0.326, 6.827], [6.202, 9.382, 6.954], [5.756, 9.096, 15.622], [4.406, 6.244, 7.296], [1.91, 1.123, 5.726], [3.037, 5.492, 7.687], [6.726, 3.792, 5.266], [10.164, 8.204, 6.714], [1.167, 6.516, 9.998], [3.204, 5.984, 17.036], [8.139, 0.772, 21.776], [8.571, 3.01, 11.708], [7.624, 4.59, 7.685], [2.204, 8.411, 13.395], [10.2, 2.31, 16.178], [9.007, 0.599, 14.299], [3.025, 1.227, 10.164], [8.337, 10.475, 7.945], [10.288, 6.881, 9.256], [7.386, 8.302, 8.993], [1.782, 3.976, 9.398], [7.962, 9.13, 11.548], [5.408, 3.419, 7.548], [9.9, 5.67, 8.25], [3.213, 9.042, 12.266], [5.716, 6.988, 12.458], [10.489, 1.35, 7.533], [3.357, 1.663, 6.252], [1.473, 5.03, 10.579], [8.288, 2.269, 6.613], [0.171, 4.599, 11.428], [2.451, 5.084, 14.034], [0.972, 0.264, 14.986], [7.748, 7.902, 10.522], [9.252, 4.658, 5.762], [2.946, 2.609, 7.534], [0.332, 9.541, 6.101], [6.524, 6.945, 11.054], [2.288, 4.052, 7.862], [7.985, 3.82, 6.294], [8.599, 2.178, 9.249], [7.564, 2.566, 10.507], [4.647, 9.438, 7.333], [2.842, 10.295, 9.466], [0.233, 6.815, 6.08], [1.908, 10.267, 8.052], [6.268, 4.406, 8.538], [8.918, 1.454, 7.851], [4.84, 5.424, 5.93], [8.394, 6.41, 14.078], [10.433, 8.205, 8.329], [3.872, 7.952, 18.656], [6.628, 3.843, 9.99], [7.622, 9.087, 7.608], [9.138, 7.054, 10.388], [4.16, 0.255, 6.48], [5.475, 5.844, 8.505], [9.652, 3.922, 12.505], [4.175, 7.852, 7.086], [10.364, 5.351, 6.718], [8.543, 8.26, 6.555], [1.026, 4.237, 6.861], [3.543, 4.73, 12.825], [4.886, 5.676, 12.895], [4.233, 2.712, 5.336], [6.441, 1.526, 11.041], [5.255, 3.833, 5.952], [5.817, 8.916, 17.268], [6.688, 0.781, 25.673], [7.108, 2.396, 21.681], [6.692, 4.281, 25.683], [1.437, 0.779, 25.674], [8.114, 4.229, 21.796], [2.733, 9.522, 25.305], [0.283, 2.774, 19.946], [6.878, 5.947, 21.516], [9.458, 2.529, 23.914], [5.614, 0.796, 22.097], [8.202, 2.693, 19.537], [0.72, 5.823, 15.972], [9.13, 7.781, 25.726], [6.736, 6.028, 23.722], [4.201, 4.214, 20.344], [5.682, 2.442, 20.177], [6.733, 9.531, 23.716], [1.563, 5.945, 21.564], [0.355, 0.815, 22.065], [4.742, 3.424, 18.147], [5.542, 4.312, 21.977], [6.738, 2.538, 23.72], [0.391, 7.86, 22.005], [9.47, 4.332, 20.27], [1.485, 6.025, 23.722], [2.735, 2.525, 25.307], [6.689, 7.782, 25.675], [7.147, 9.575, 21.555], [0.092, 6.113, 20.118], [7.985, 9.528, 25.3], [4.205, 9.524, 23.914], [0.071, 0.779, 24.2], [7.986, 2.527, 25.304], [5.682, 7.73, 22.064], [7.986, 6.028, 25.307], [2.734, 6.023, 25.309], [0.07, 7.778, 24.201], [3.878, 7.775, 25.732], [4.274, 0.74, 20.49], [3.883, 4.274, 25.734], [7.509, 3.906, 17.244], [5.319, 7.776, 24.204], [0.533, 9.378, 19.817], [4.208, 6.026, 23.921], [3.045, 2.222, 17.779], [1.437, 7.775, 25.677], [0.074, 4.278, 24.204], [3.004, 7.394, 21.667], [1.442, 9.689, 21.659], [9.13, 0.776, 25.725], [9.457, 9.529, 23.908], [1.773, 3.751, 17.334], [3.878, 0.77, 25.727], [1.488, 2.535, 23.72], [1.27, 7.579, 18.07], [5.177, 6.113, 20.182], [2.826, 0.871, 21.875], [2.234, 9.511, 18.36], [5.324, 4.278, 24.208], [9.613, 7.526, 13.919], [1.57, 2.506, 21.566], [9.875, 4.908, 18.089], [4.21, 2.528, 23.92], [1.484, 9.526, 23.718], [9.133, 4.276, 25.727], [5.319, 0.776, 24.202], [0.276, 4.287, 22.011], [9.564, 7.992, 20.017], [1.441, 4.278, 25.682], [1.468, 0.876, 18.113], [9.458, 6.028, 23.918], [3.933, 3.18, 12.82], [8.403, 9.364, 13.485], [7.33, 9.173, 15.3], [4.399, 7.894, 20.545], [7.868, 5.596, 19.681], [6.597, 2.703, 18.298], [2.51, 5.378, 19.573], [10.087, 1.792, 18.251], [8.192, 5.779, 17.54], [8.779, 7.558, 18.084], [7.784, 9.577, 17.634], [6.833, 1.08, 17.611], [2.732, 9.335, 16.368], [3.042, 2.503, 19.966], [4.699, 7.053, 17.131], [5.525, 9.507, 20.296], [1.383, 5.752, 17.955], [1.039, 3.786, 15.296], [6.204, 6.131, 17.577], [2.822, 4.259, 21.817], [1.251, 6.896, 14.31], [9.516, 0.08, 16.977], [8.254, 6.07, 15.675], [3.076, 1.744, 15.772], [4.666, 8.259, 12.361], [3.91, 0.479, 18.469], [8.201, 9.525, 19.716], [4.441, 1.686, 11.546], [2.901, 0.085, 14.966], [3.021, 9.49, 20.338], [4.869, 10.283, 15.053], [4.956, 7.658, 15.344], [8.164, 7.687, 21.502], [2.801, 5.204, 11.463], [3.395, 0.072, 12.912], [2.615, 9.218, 10.749]]}, "structure_after_r2SCAN": {"cell_angstrom": [10.5, 10.5, 31.0], "elements": "O O Si O O Si O Si Si O O O Si O O O O O O O O O O Si O O O O O Si Si O Si Si O O O O Si O O O O Si Si O Si Si Si O O Si Si O Si O O O Si O O O Si O Si O O Si O O O Si O O Hf O O O Hf O Hf O O O O O O Hf O O Hf O O O O O Hf O Hf O Hf O Hf O Hf Hf O Hf Hf Hf O Hf O O Hf O O Hf O Hf O Hf O O O O O O O O Hf Hf O Hf O O O O Hf O Hf O O O O In O Nb O Nb O In Nb O In O O O Nb O Nb In O O In O O O O O O In Nb O O O O O O O", "tags": "101110010000011110111100011001100101111000100010100000101101001000011010121221211211122112111121122211222212222121212122112212211112111222211212111111111111111111111111111111111111", "positions_angstrom": [[7.067, 7.108, 13.384], [4.267, 9.809, 8.875], [10.109, 0.838, 15.277], [8.896, 5.12, 13.139], [0.124, 3.126, 13.47], [1.011, 0.326, 6.827], [6.202, 9.382, 6.954], [5.811, 9.17, 15.366], [4.406, 6.244, 7.296], [1.91, 1.123, 5.726], [3.037, 5.492, 7.687], [6.726, 3.792, 5.266], [10.164, 8.204, 6.714], [1.199, 6.544, 9.95], [3.237, 6.063, 16.692], [8.244, 0.802, 21.456], [8.598, 3.04, 11.653], [7.624, 4.59, 7.685], [2.293, 8.46, 13.297], [10.324, 2.305, 16.003], [9.065, 0.704, 14.087], [3.016, 1.231, 10.122], [8.337, 10.475, 7.945], [10.288, 6.881, 9.256], [7.386, 8.302, 8.993], [1.808, 3.961, 9.396], [7.918, 9.127, 11.458], [5.408, 3.419, 7.548], [9.9, 5.67, 8.25], [3.272, 9.004, 12.105], [5.762, 6.95, 12.347], [10.489, 1.35, 7.533], [3.357, 1.663, 6.252], [1.536, 5.067, 10.523], [8.288, 2.269, 6.613], [0.254, 4.631, 11.384], [2.497, 5.095, 13.88], [1.033, 0.254, 14.711], [7.761, 7.864, 10.48], [9.252, 4.658, 5.762], [2.946, 2.609, 7.534], [0.332, 9.541, 6.101], [6.564, 6.859, 10.952], [2.288, 4.052, 7.862], [7.985, 3.82, 6.294], [8.599, 2.178, 9.249], [7.578, 2.568, 10.485], [4.647, 9.438, 7.333], [2.833, 10.301, 9.426], [0.233, 6.815, 6.08], [1.908, 10.267, 8.052], [6.268, 4.406, 8.538], [8.918, 1.454, 7.851], [4.84, 5.424, 5.93], [8.486, 6.465, 13.872], [10.433, 8.205, 8.329], [3.946, 7.951, 18.336], [6.603, 3.821, 9.988], [7.622, 9.087, 7.608], [9.166, 7.043, 10.406], [4.16, 0.255, 6.48], [5.475, 5.844, 8.505], [9.726, 3.91, 12.409], [4.175, 7.852, 7.086], [10.364, 5.351, 6.718], [8.543, 8.26, 6.555], [1.026, 4.237, 6.861], [3.606, 4.734, 12.697], [4.96, 5.643, 12.834], [4.233, 2.712, 5.336], [6.498, 1.492, 11.027], [5.255, 3.833, 5.952], [5.88, 8.911, 16.997], [6.803, 0.809, 25.308], [7.223, 2.429, 21.316], [6.806, 4.308, 25.318], [1.552, 0.807, 25.308], [8.23, 4.257, 21.478], [2.848, 9.549, 24.939], [0.383, 2.789, 19.635], [6.971, 5.972, 21.167], [9.573, 2.557, 23.549], [5.728, 0.821, 21.726], [8.307, 2.683, 19.22], [0.741, 5.825, 15.749], [9.245, 7.809, 25.36], [6.851, 6.055, 23.356], [4.297, 4.258, 19.993], [5.79, 2.472, 19.816], [6.848, 9.558, 23.351], [1.683, 5.979, 21.2], [0.482, 0.839, 21.71], [4.854, 3.408, 17.764], [5.651, 4.327, 21.614], [6.852, 2.565, 23.354], [0.478, 7.894, 21.64], [9.572, 4.34, 19.94], [1.6, 6.053, 23.356], [2.85, 2.552, 24.942], [6.804, 7.81, 25.309], [7.254, 9.608, 21.197], [0.191, 6.138, 19.763], [8.1, 9.555, 24.934], [4.32, 9.551, 23.549], [0.186, 0.806, 23.834], [8.1, 2.555, 24.938], [5.785, 7.768, 21.715], [8.1, 6.056, 24.941], [2.849, 6.05, 24.944], [0.185, 7.806, 23.835], [3.993, 7.803, 25.366], [4.396, 0.783, 20.118], [3.998, 4.301, 25.368], [7.617, 3.901, 16.916], [5.434, 7.803, 23.838], [0.656, 9.432, 19.483], [4.322, 6.053, 23.555], [3.143, 2.242, 17.437], [1.552, 7.802, 25.311], [0.189, 4.306, 23.839], [3.083, 7.483, 21.339], [1.577, 9.716, 21.304], [9.245, 0.803, 25.36], [9.572, 9.557, 23.543], [1.92, 3.834, 17.088], [3.993, 0.798, 25.362], [1.602, 2.562, 23.355], [1.335, 7.617, 17.761], [5.271, 6.152, 19.849], [2.947, 0.905, 21.512], [2.337, 9.527, 18.03], [5.439, 4.305, 23.842], [9.691, 7.592, 13.707], [1.696, 2.535, 21.212], [9.934, 4.909, 17.808], [4.325, 2.555, 23.555], [1.598, 9.554, 23.352], [9.248, 4.304, 25.362], [5.434, 0.803, 23.836], [0.398, 4.331, 21.654], [9.694, 8.042, 19.691], [1.556, 4.305, 25.317], [1.579, 0.897, 17.843], [9.573, 6.056, 23.552], [3.95, 3.179, 12.664], [8.525, 9.45, 13.306], [7.395, 9.236, 15.065], [4.492, 7.936, 20.199], [7.904, 5.552, 19.355], [6.699, 2.688, 17.939], [2.613, 5.444, 19.276], [10.142, 1.681, 18.038], [8.222, 5.778, 17.282], [8.839, 7.561, 17.826], [7.878, 9.547, 17.309], [6.964, 1.067, 17.266], [2.821, 9.31, 16.068], [3.152, 2.545, 19.62], [4.751, 7.07, 16.776], [5.639, 9.525, 19.93], [1.39, 5.783, 17.674], [1.162, 3.765, 15.084], [6.248, 6.124, 17.251], [2.948, 4.293, 21.482], [1.304, 6.916, 14.12], [9.638, 0.032, 16.702], [8.355, 6.158, 15.467], [3.061, 1.797, 15.435], [4.703, 8.205, 12.18], [4.042, 0.514, 18.106], [8.352, 9.597, 19.395], [4.5, 1.677, 11.42], [2.958, 0.085, 14.682], [3.153, 9.543, 19.989], [4.94, 10.396, 14.855], [5.018, 7.748, 15.016], [8.255, 7.703, 21.125], [2.896, 5.286, 11.35], [3.5, 0.048, 12.709], [2.57, 9.184, 10.652]]}, "run_times": ["melt and quench of 2 cells with the learned potential PET-MAD, 64 runs (180 atoms): 2,372 to 5,645 s each on 4 vCPUs (AMD EPYC, Intel Xeon).", "r²SCAN relaxation, 128 runs (180 atoms): 135 to 1,018 s each on 16 vCPUs (AMD EPYC, Intel Xeon).", "HSE06 single point, 4 runs (180 atoms): 771 to 895 s each on 16 vCPUs (AMD EPYC)."]}